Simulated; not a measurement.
{"formula": "KF", "space_group": "Fm-3m", "property": "the thermal expansion, the Grüneisen parameter, and the volume and bulk modulus when warm", "method": {"name": "quasi-harmonic phonons, starting from the crystal as relaxed in r²SCAN", "program": "The DFT code; the learned potential PET-OMAD; the learned potential PET-MAD; the learned potential PET-OMat", "settings": {"functional": "PBEsol", "axes": false}, "run_in": "PBEsol", "by_quantity": ["bulk modulus: PBEsol, Reuss's bound at 300 K, on the crystal relaxed again in that", "Grüneisen parameter, linear thermal expansion: PBEsol, quasi-harmonic to first order, at 300 K, on the crystal relaxed again in that", "heat capacity: PBEsol, quasi-harmonic to first order, at constant pressure, with the electrons' part, if any, at 300 K, on the crystal relaxed again in that"], "in_general": "Phonons at a few wavevectors are calculated with the crystal pulled and pushed, after relaxing it in the chosen functional. Grüneisen's relation gives the expansion, at the volume of 0 K. Further anharmonicity and magnetic disorder are left out. For 50 simple crystals at 300 K, PBEsol and r²SCAN were typically 5–10% off measurement, and one time in ten a quarter off (Adachi, 2009; Corruccini and Gniewek, 1961; others). The DFT code gives the forces and stresses. Our own scripts take the compliance and the phonons by finite differences, and sum over the modes. Learned potentials, on structures that they relaxed, usually guide the choice of wavevectors and swelling.", "caveats": ["Learned potentials only chose its wavevectors and screened its stability.", "Here the full approximation takes each frequency as a straight line in the strain. In our test on seven cubic crystals, a fifth to a third of its rise over the first-order value came from that simplification.", "This first-order formula was chosen here over the full quasi-harmonic one because it matched measured expansions better, and this crystal may have been among those compared."]}, "caution": "Some of these results are doubtful; see the notes after them.", "values": {"mean_linear_thermal_expansion_at_300_K_by_PBEsol_in_10⁻⁶/K": 36.1, "mean_linear_thermal_expansion_from_300_to_1000_K_by_PBEsol_in_10⁻⁶/K": null, "mean_Grüneisen_parameter_at_300_K_by_PBEsol": 1.63, "thermal_pressure_coefficient_at_300_K_by_PBEsol_in_MPa/K": 3.4, "Reuss_bulk_modulus_at_300_K_by_PBEsol_in_GPa": "28.3 (and 33.1 at 0 K without vibrations)", "heat_capacity_at_constant_pressure_at_300_K_by_PBEsol_in_J/(K·mol_of_atoms)": 25.0, "volume_at_300_K_with_vibrations_by_PBEsol_in_Å³_per_atom": "19.37 (and 18.69 without them)", "mean_linear_thermal_expansion_at_300_K_in_the_full_quasi-harmonic_approximation_by_PBEsol_in_10⁻⁶/K": null, "share_of_the_positive_part_of_the_expansion_at_300_K_that_modes_with_a_negative_Grüneisen_parameter_cancel_by_PBEsol_in_%": 3}, "structure": {"cell": {"a": 5.318}, "sites": [["K", "4a", 0, 0, 0], ["F", "4b", 0.5, 0.5, 0.5]], "relaxed_in": "r²SCAN", "starting_structure": "a measured one from the Crystallography Open Database"}, "notes_on_the_results": {"notes": ["Thermal expansion, quasi-harmonic to first order, in the DFT code with PBEsol, after relaxing the crystal again in that method, to 18.69 Å³ per atom. The phonons are frozen waves at 5 special wavevectors, in supercells of up to 8 atoms, with the crystal pulled and pushed by up to 0.8%. The wavevectors were chosen by the learned potentials PET-OMAD and PET-MAD, which give 38.4 and 27.7 × 10⁻⁶/K for the mean coefficient, on structures that the potentials relaxed and DFT didn't. In our tests such a set typically missed a denser one's mean coefficient by 1%, and one time in ten by 4%.", "At 300 K the mean linear coefficient is 36.1 × 10⁻⁶/K. The mean coefficient is 24.3 at 100 K, 33.8 at 200 K, 37.0 at 400 K and 37.4 at 500 K. By 700 K its mean length has changed by over 1.7%, beyond which this first-order theory isn't trusted. At face value, and if the crystal stays solid, it gives 37.8 at 700 K, 38.0 at 1000 K, 38.0 at 1300 K and an average of 37.5 from 300 to 1000 K, which isn't counted as a result. The modes and the stiffness are kept as at 0 K, so a real crystal's coefficient usually rises further when hot.", "At 300 K the coefficient is the mean Grüneisen parameter, 1.63, times the heat capacity, 2.08 J/(K cm³), over three times the bulk modulus, 31.3 GPa by Reuss's bound, all at the volume that zero-point motion gives at 0 K. The first two multiply to the thermal pressure coefficient, by which the pressure rises at fixed volume: 3.40 MPa/K. The full quasi-harmonic approximation, which lets the crystal soften as it swells, gives 47.2 × 10⁻⁶/K, which differs by over 15%, and so isn't counted as a result. In our test on alkali halides it was, in PBEsol, 30 to 60% above measurement, and in r²SCAN 10 to 25%, while the first-order value was within 10% in both. Here the full approximation takes each frequency as a straight line in the strain. In our test on seven cubic crystals, a fifth to a third of its rise over the first-order value came from that simplification.", "The lowest third of the modes, at 102 cm⁻¹ on average and with 83% of their kinetic energy on K, have a Grüneisen parameter of 1.11, and add 8.5 × 10⁻⁶/K to the mean coefficient. For the middle third (159 cm⁻¹, 54% on F) those are 1.82 and 13.5, and for the highest (209 cm⁻¹, 79% on F) 1.99 and 14.2. In our test, a finer set of wavevectors typically moved such a parameter by under 0.1, but by up to 0.4, and a frequency by up to 6%. Modes with a negative Grüneisen parameter cancel 3% of what the rest adds.", "Zero-point motion changes the static crystal's volume by +1.34%, and warming to 300 K by a further +2.29%, which makes 19.37 Å³ per atom. That takes the bulk modulus from the static crystal's 33.1 GPa to 28.3. The heat capacity at 300 K is 23.7 J/(K·mol of atoms) at constant volume, and 25.0 at constant pressure.", "The calculated modes' frequencies follow, in cm⁻¹ at the volume of 0 K, with each one's Grüneisen parameter under an even pressure in brackets. At q = (1/4, 1/4, 1/4), which stands for 12.5% of the zone: 2 × 73 (2.26), 116 (1.22), 2 × 170 (2.60), 291 (1.16). At q = (1/2, 0, 0), which stands for 12.5% of the zone: 2 × 65 (−0.66), 135 (2.69), 2 × 177 (2.78), 258 (0.89). At q = (3/4, 1/4, 1/4), which stands for 37.5% of the zone: 98 (0.91), 126 (1.41), 158 (0.77), 172 (2.69), 180 (2.67), 223 (1.33). At q = (1/2, 1/2, 0), which stands for 25.0% of the zone: 107 (−0.27), 108 (2.57), 157 (1.82), 162 (2.32), 182 (2.73), 246 (1.09). At W, which stands for 12.5% of the zone: 132 (1.86), 2 × 136 (−0.05), 187 (1.87), 2 × 187 (2.60). Here q is in the reciprocal axes of the conventional cell.", "In DFT the crystal is stable at the wavevectors that were calculated, near the volume that zero-point motion gives it, and hasn't been tested elsewhere. It is stable throughout the zone in the learned potentials PET-OMAD, PET-MAD and PET-OMat, on structures that the potentials relaxed and DFT didn't. Left out are defects, melting and other changes of phase, and any anharmonicity beyond the modes' shift with strain."], "on_the_method": {"caveats": ["The wavevectors were chosen by the learned potentials PET-OMAD and PET-MAD, which give 38.4 and 27.7 × 10⁻⁶/K for the mean coefficient, on structures that the potentials relaxed and DFT didn't. In our tests such a set typically missed a denser one's mean coefficient by 1%, and one time in ten by 4%.", "The full quasi-harmonic approximation, which lets the crystal soften as it swells and here, as a simplification, takes each frequency as a straight line in the strain, gives 47.2 × 10⁻⁶/K, which differs by over 15%, and so isn't counted as a result. In our test on alkali halides it was, in PBEsol, 30 to 60% above measurement, and in r²SCAN 10 to 25%, while the first-order value was within 10% in both.", "For the middle third (159 cm⁻¹, 54% on F) those are 1.82 and 13.5, and for the highest (209 cm⁻¹, 79% on F) 1.99 and 14.2. In our test, a finer set of wavevectors typically moved such a parameter by under 0.1, but by up to 0.4, and a frequency by up to 6%."]}}, "run_times": {"this_calculation": ["PBEsol single point, 20 runs: from 1 s (2 atoms, 6×6×6 k-mesh) to 5 s (8 atoms, 72 k-points) on 4 vCPUs (Intel Xeon), summing to 58 s.", "PBEsol relaxation (2 atoms, 6×6×6 k-mesh, 3 steps): 1 s on 4 vCPUs (Intel Xeon).", "The learned potential PET-OMAD, relaxation, and quasi-harmonic phonons in supercells (2-atom unit cell): 30 s on 4 vCPUs (AMD EPYC).", "The learned potential PET-MAD, relaxation, and quasi-harmonic phonons in supercells (2-atom unit cell): 38 s on 4 vCPUs (AMD EPYC).", "The learned potential PET-OMat, relaxation, and quasi-harmonic phonons in supercells (2-atom unit cell): 31 s on 4 vCPUs (AMD EPYC).", "Together these used 11 vCPU-minutes."]}}